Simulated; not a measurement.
{"formula": "Nd3InS6", "space_group": "Pnnm", "property": "effective masses", "method": {"name": "r²SCAN without spin–orbit coupling or phonons, as the bare bands' conductivity masses, averaged over each edge's carriers at 300 K", "program": "Our DFT code and BoltzTraP2 26.3.1", "known_error": "We have no test with 4f electrons in the core, and in our tests against HSE06 with spin–orbit coupling, r²SCAN's mean masses were 8% off for the electrons of 12 semiconductors and 13% off for the holes of nine, which were mostly too light."}, "notes": ["A carrier's mass is the harmonic mean over directions.", "The distance to the next band is the least at one k-point, among the states within 0.1 eV of the edge.", "Spin–orbit coupling on its heavy atoms can change the masses markedly.", "Real 4f levels, which are left out, can lie within the gap, and then take the place of a band edge.", "The remaining notes are on the crystal's structure and ground state.", "Nd is calculated as trivalent, with its 4f electrons held in the core, so their moment and levels are left out. Its PAW file is pslibrary's, regenerated with an added f projector that was set by agreement with VASP.", "The gap in r²SCAN is typically 20 to 30% too narrow, by our tests."], "caution": "The crystal's structure or ground state is in some doubt; see the notes after the results.", "values": {"electron_mass_mₑ": 0.56, "electron_masses_by_direction_mₑ": {"along c": 0.34, "along a": 0.6, "along b": 1.4}, "electron_density_of_states_mass_mₑ": 0.64, "effective_density_of_conduction_states_at_300_K_per_cm3": 1.3e+19, "conduction_bottom_at": "Γ", "distance_to_the_next_conduction_band_eV": 0.0, "hole_mass_mₑ": 1.6, "hole_masses_by_direction_mₑ": {"along b": 0.86, "along c": 2.6, "along a": 3.4}, "hole_density_of_states_mass_mₑ": 4.2, "effective_density_of_valence_states_at_300_K_per_cm3": 2.2e+20, "valence_top_at": "Γ", "distance_to_the_next_valence_band_eV": 0.0}, "structure": {"cell": {"a": 13.866, "b": 16.783, "c": 3.971}, "sites": [["Nd", "4g", 0.2476, 0.1055, 0], ["Nd", "4g", 0.3116, 0.8539, 0], ["Nd", "4g", 0.4591, 0.2777, 0], ["In", "2a", 0, 0, 0], ["In", "2c", 0, 0.5, 0], ["S", "4g", 0.1107, 0.2522, 0], ["S", "4g", 0.1125, 0.8869, 0], ["S", "4g", 0.182, 0.7138, 0], ["S", "4g", 0.1878, 0.4806, 0], ["S", "4g", 0.4065, 0.5823, 0], ["S", "4g", 0.4791, 0.1025, 0]], "relaxed_in": "r²SCAN", "starting_structure": "a calculated one from the Materials Project"}, "ground_state": {"method": "r²SCAN", "program": "our DFT code", "energy_above_hull_meV_per_atom": 0, "magnetic_order_without_4f_moments": "none"}, "notes_on_the_results": {"notes": ["The remaining notes are on the crystal's structure and ground state.", "The crystal's relaxation moved far from the starting structure.", "The crystal's relaxation began in space group P2_12_12 with 40 atoms in the primitive cell, and ended within 0.03 Å of the higher symmetry of space group Pnnm."]}, "run_times": {"this_property": ["Our DFT code, r²SCAN single point with band energies, 6 runs (40 atoms, 12 k-points): from 98 s (bands at 22 k-points) to 18 min (bands at 239 k-points) on 16 vCPUs, summing to 62 min.", "Our DFT code, r²SCAN single point with band energies (40 atoms, 12 k-points, bands at 1 k-point): 68 s on 4 vCPUs (AMD EPYC).", "BoltzTraP2, band interpolation and Boltzmann transport (40 atoms, 13 bands, 449 irreducible k-points): 10 s on 4 vCPUs (AMD EPYC).", "Together these used 16 vCPU-hours."]}}